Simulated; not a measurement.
{"formula": "Mn5TiO12", "space_group": "C2/m", "property": "electric field gradients and quadrupole couplings", "method": {"name": "r²SCAN+U+rVV10 (U = 1.7 eV on Mn and 1.4 eV on Ti)", "program": "dft", "known_error": "In our tests on 74 crystals, none a known magnet or with a U, 83 quadrupole couplings lay typically 10% from the measured ones, but small ones can be far off, and in four salts with nearly degenerate d orbitals Fe's Mössbauer splittings were mostly 1.6 to 3 times too large."}, "notes": ["The gradients are for atoms at rest. Vzz is the tensor's principal value of largest size. A coupling is the size of eQVzz/h, for the isotope's tabulated quadrupole moment Q (Stone, IAEA, INDC(NDS)-0833, 2021). A site's number counts its element's sites in the structure's order.", "The gradients are those of the magnetic state, whose order, uneven filling of the orbitals or slight distortion can give a site a gradient or an asymmetry that the structure's symmetry forbids. Where it makes a site's atoms differ, the largest is given. An NQR line leaves out the hyperfine field of that order, which would split it.", "The remaining notes are on the crystal's structure and ground state.", "In our tests on oxides, the gap in r²SCAN with a U missed measured ones by 0.5 eV on average, and was about as often too wide as too narrow.", "r²SCAN+U+rVV10 can choose the wrong magnetic order, or give one to a crystal that really has none."], "structure": {"cell": {"a": 4.995, "b": 8.651, "c": 8.984, "beta": 100.67}, "sites": [["Mn", "2a", 0, 0, 0], ["Mn", "4g", 0, 0.3332, 0], ["Mn", "4h", 0, 0.1667, 0.5], ["Ti", "2d", 0, 0.5, 0.5], ["O", "4i", 0.1945, 0, 0.6085], ["O", "4i", 0.3689, 0, 0.1065], ["O", "8j", 0.1313, 0.1667, 0.8939], ["O", "8j", 0.2069, 0.3292, 0.6085]], "relaxed_in": "r²SCAN+U+rVV10 (U = 1.7 eV on Mn and 1.4 eV on Ti)", "starting_structure": "a calculated one from the Alexandria database"}, "values": {"sites": {"Mn1": {"Vzz_1e21_V_per_m2": 2.13, "asymmetry": 0.08, "Vzz_axis": "at 59° to its shortest bond (to O)", "isotope": "55Mn", "quadrupole_coupling_size_MHz": 17.0, "highest_NQR_line_MHz": 5.1}, "Mn2": {"Vzz_1e21_V_per_m2": 2.13, "asymmetry": 0.04, "Vzz_axis": "at 60° to its shortest bond (to O)", "isotope": "55Mn", "quadrupole_coupling_size_MHz": 17.0, "highest_NQR_line_MHz": 5.1}, "Mn3": {"Vzz_1e21_V_per_m2": 0.97, "asymmetry": 0.0, "Vzz_axis": "at 60° to its shortest bond (to O)", "isotope": "55Mn", "quadrupole_coupling_size_MHz": 7.74, "highest_NQR_line_MHz": 2.32}, "Ti": {"Vzz_1e21_V_per_m2": 5.31, "asymmetry": 0.0, "isotope": "49Ti", "quadrupole_coupling_size_MHz": 31.7, "highest_NQR_line_MHz": 6.8}, "O1": {"Vzz_1e21_V_per_m2": -5.7, "asymmetry": 0.6, "isotope": "17O", "quadrupole_coupling_size_MHz": 3.53, "highest_NQR_line_MHz": 0.997}, "O2": {"Vzz_1e21_V_per_m2": -3.62, "asymmetry": 0.01, "isotope": "17O", "quadrupole_coupling_size_MHz": 2.24, "highest_NQR_line_MHz": 0.673}, "O3": {"Vzz_1e21_V_per_m2": -3.73, "asymmetry": 0.01, "isotope": "17O", "quadrupole_coupling_size_MHz": 2.31, "highest_NQR_line_MHz": 0.693}, "O4": {"Vzz_1e21_V_per_m2": -5.7, "asymmetry": 0.6, "isotope": "17O", "quadrupole_coupling_size_MHz": 3.53, "highest_NQR_line_MHz": 0.997}}}, "ground_state": {"method": "r²SCAN+U+rVV10", "program": "dft", "energy_above_hull_meV_per_atom": 104, "magnetic_order": "ferromagnetic"}, "notes_on_the_results": {"notes": ["By Löwdin's projections, Mn1's d orbitals hold 4.96 electrons, and dxy + dx²−y² − (dxz + dyz)/2 − dz² is −0.03, with z along the axis of Vzz; Mn2's d orbitals hold 4.96 electrons, and dxy + dx²−y² − (dxz + dyz)/2 − dz² is −0.03, with z along the axis of Vzz; Mn3's d orbitals hold 4.99 electrons, and dxy + dx²−y² − (dxz + dyz)/2 − dz² is −0.03, with z along the axis of Vzz. These counts move charge from anions to cations, so they compare only between sites with like neighbours, and to about 0.03 electron. A positive imbalance makes Vzz more positive, but uneven p orbitals, which aren't counted, often outweigh it."]}, "run_times": {"this_property": ["r²SCAN+U+rVV10 single point with electric field gradients (18 atoms, 240 k-points, spin-polarised): 40 s on 16 vCPUs (AMD EPYC).", "r²SCAN+U+rVV10 single point (18 atoms, 240 k-points, spin-polarised): 38 s on 16 vCPUs (AMD EPYC).", "Together these used 21 vCPU-minutes."]}}